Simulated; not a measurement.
{"formula": "YAu3Ga2", "space_group": "C2/m", "property": "orbital make-up of the electronic states", "method": {"name": "r²SCAN, with Löwdin's projections of the states", "program": "our DFT code", "known_error": "In our tests on 61 crystals, our DFT code and VASP agreed within 0.05 eV on a centre and 1 point on a share nine times in ten, but another choice of orbitals often changes a share by 10 to 60% of itself, and typically moves a centre by 0.1 eV, or by 0.3 for an early metal's d and 0.7 for a metal's p."}, "notes": ["Our DFT code projects the states on free atoms' orbitals, made orthogonal by Löwdin's method, and our own script averages over energy, so counts and shares are approximate.", "A shell's centre is the mean energy of the middle 80% of its filled states, over all its element's atoms, and its marks are the means around their 10% and 90% points. Its count includes its share of the bonds, so a formally empty shell has one too.", "Energies are from the Fermi level, and states are counted down to −12 eV, or −17 for Y 4d, Ga 4s and Ga 4p. A shell may have gaps between its marks, so its centre is a mean and needn't be a level. Weight in a distant band can pull a mark far out, and the centre too.", "Densities of states are of both spins, and are converged to about 5%, except beside narrow peaks and in dips. Those at the Fermi level are averaged over about 0.1 eV, so beside a steep edge they take in its tail.", "The rest of the states lies in shells that aren't named, such as most elements' outer s, or in no orbital, as between the atoms. Most metals' empty p shells aren't projected on, so their neighbours' counts and shares take in part of that weight.", "The d shell of Y is wide enough to take in part of the neighbours' states, so its weight in the filled states and at the Fermi level can be too high.", "These states are calculated without spin–orbit coupling, which would split Au 5d."], "values": {"filled_shells": {"Y 4d": {"electrons_per_atom": 2.0, "centre_eV": -2.64, "lower_mark_eV": -7.1, "upper_mark_eV": -0.3}, "Au 5d": {"electrons_per_atom": 9.6, "centre_eV": -5.14, "lower_mark_eV": -6.6, "upper_mark_eV": -3.6}, "Ga 4s": {"electrons_per_atom": 1.3, "centre_eV": -6.96, "lower_mark_eV": -9.7, "upper_mark_eV": -1.7}, "Ga 4p": {"electrons_per_atom": 2.5, "centre_eV": -3.54, "lower_mark_eV": -7.2, "upper_mark_eV": -0.5}}, "states_at_the_fermi_level_per_eV_per_atom": 0.34, "mean_states_per_eV_per_atom_in_ranges_from_the_fermi_level": {"−1.5 to 0 eV": 0.41, "−0.3 to 0 eV": 0.38, "0 to 0.3 eV": 0.36, "0 to 1.5 eV": 0.32}, "shares_at_the_fermi_level_percent": {"Ga 4p": 39, "Y 4d": 31, "Au 5d": 13, "Ga 4s": 4, "the rest": 13}, "states_at_the_fermi_level_per_eV_per_atom_of_its_element": {"Y 4d": 0.63, "Au 5d": 0.091, "Ga 4s": 0.042, "Ga 4p": 0.4}}, "structure": {"cell": {"a": 16.918, "b": 4.18, "c": 10.31, "beta": 107.42}, "sites": [["Y", "2a", 0, 0, 0], ["Y", "4i", 0.1514, 0, 0.6905], ["Au", "2d", 0, 0.5, 0.5], ["Au", "4i", 0.0429, 0, 0.3303], ["Au", "4i", 0.2226, 0, 0.3785], ["Au", "4i", 0.3276, 0, 0.0491], ["Au", "4i", 0.3869, 0, 0.8228], ["Ga", "4i", 0.2002, 0, 0.1243], ["Ga", "4i", 0.3609, 0, 0.5515], ["Ga", "4i", 0.4651, 0, 0.2249]], "relaxed_in": "r²SCAN", "starting_structure": "a calculated one from the Alexandria database"}, "ground_state": {"method": "r²SCAN", "program": "our DFT code", "energy_above_hull_meV_per_atom": 19, "magnetic_order": "none"}, "notes_on_the_results": {"notes": ["Within 1.5 eV of the Fermi level the density of states, per eV and atom and averaged over about 0.1 eV, is highest (0.47) at −1.00 eV. Within 1.5 eV of the Fermi level it is lowest (0.28) at +1.00 eV.", "The remaining notes are on the crystal's structure and ground state.", "Another structure of this formula, one from Alexandria in space group C2/m too but with its atoms arranged differently, lies 11 meV per atom below the crystal."]}, "run_times": {"this_property": ["Our DFT code, r²SCAN single point with density of states (18 atoms, 324 k-points, 1,792-point k-mesh for the density of states): 95 s on 16 vCPUs (AMD EPYC)."]}}